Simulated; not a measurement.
{"formula": "C14H13AgF6N5P", "space_group": "P-1", "property": "orbital make-up of the electronic states", "method": {"name": "r²SCAN+rVV10, with Löwdin's projections of the states", "program": "our DFT code", "known_error": "In our tests on 61 crystals, our DFT code and VASP agreed within 0.05 eV on a centre and 1 point on a share nine times in ten, but another choice of orbitals often changes a share by 10 to 60% of itself, and typically moves a centre by 0.1 eV, or by 0.3 for an early metal's d and 0.7 for a metal's p."}, "notes": ["Our DFT code projects the states on free atoms' orbitals, made orthogonal by Löwdin's method, and our own script averages over energy, so counts and shares are approximate.", "A shell's centre is the mean energy of the middle 80% of its filled states, over all its element's atoms, and its marks are the means around their 10% and 90% points. Its count includes its share of the bonds, so a formally empty shell has one too.", "What a shell has below the lowest energy that is counted, as in the 2s bands of N, O and F, is left out, so its count can be short.", "Energies are from the valence-band top, and states are counted down to −12 eV. A shell may have gaps between its marks, so its centre is a mean and needn't be a level. Weight in a distant band can pull a mark far out, and the centre too.", "The shares of the highest filled and the lowest empty state are means over any states that are degenerate with them. Those within 0.3 eV can differ, since a flatter band nearby can outweigh that state.", "The rest of the states lies in shells that aren't named, such as most elements' outer s, or in no orbital, as between the atoms. Most metals' empty p shells aren't projected on, so their neighbours' counts and shares take in part of that weight.", "The remaining notes are on the crystal's structure and ground state.", "r²SCAN+rVV10 puts Cu's and Ag's filled d levels too high, so such a compound's gap is typically 0.6 to 1.1 eV too narrow, and can close."], "structure": {"cell": {"a": 7.744, "b": 10.187, "c": 11.397, "alpha": 75.28, "beta": 70.71, "gamma": 80.02}, "sites": [["Ag", "2i", 0.1849, 0.4195, 0.5037], ["C", "2i", 0.0474, 0.3452, 0.0844], ["C", "2i", 0.0915, 0.2761, 0.2005], ["C", "2i", 0.1089, 0.1341, 0.2365], ["C", "2i", 0.1152, 0.3504, 0.2805], ["C", "2i", 0.1443, 0.0732, 0.3507], ["C", "2i", 0.1619, 0.1546, 0.4258], ["C", "2i", 0.1656, 0.7245, 0.2247], ["C", "2i", 0.2106, 0.8102, 0.0992], ["C", "2i", 0.3173, 0.6693, 0.5397], ["C", "2i", 0.3343, 0.4802, 0.6986], ["C", "2i", 0.3793, 0.7492, 0.5966], ["C", "2i", 0.3994, 0.5527, 0.7613], ["C", "2i", 0.4191, 0.6913, 0.7097], ["C", "2i", 0.4387, 0.4806, 0.8782], ["P", "2i", 0.3561, 0.0646, 0.7859], ["N", "2i", 0.022, 0.4763, 0.0561], ["N", "2i", 0.1303, 0.6554, 0.3254], ["N", "2i", 0.1483, 0.2916, 0.3905], ["N", "2i", 0.2926, 0.5372, 0.5908], ["N", "2i", 0.4853, 0.5435, 0.946], ["H", "2i", 0.0347, 0.2834, 0.0227], ["H", "2i", 0.0945, 0.0736, 0.1753], ["H", "2i", 0.0862, 0.8687, 0.0816], ["H", "2i", 0.106, 0.4605, 0.2546], ["H", "2i", 0.162, 0.9634, 0.3806], ["H", "2i", 0.1908, 0.1116, 0.5156], ["H", "2i", 0.2739, 0.7475, 0.0282], ["H", "2i", 0.2854, 0.7104, 0.451], ["H", "2i", 0.3088, 0.8797, 0.0905], ["H", "2i", 0.314, 0.3734, 0.7368], ["H", "2i", 0.397, 0.8552, 0.5519], ["H", "2i", 0.4255, 0.3709, 0.908], ["H", "2i", 0.4656, 0.7512, 0.7576], ["F", "2i", 0.1975, 0.9626, 0.828], ["F", "2i", 0.2318, 0.1815, 0.7139], ["F", "2i", 0.259, 0.122, 0.9151], ["F", "2i", 0.4512, 0.01, 0.6555], ["F", "2i", 0.4792, 0.9489, 0.8568], ["F", "2i", 0.4862, 0.8321, 0.2563]], "relaxed_in": "r²SCAN+rVV10", "starting_structure": "a measured one from the Crystallography Open Database"}, "values": {"filled_shells": {"Ag 4d": {"electrons_per_atom": 9.8, "centre_eV": -1.97, "lower_mark_eV": -3.8, "upper_mark_eV": -0.7}, "C 2p": {"electrons_per_atom": 2.7, "centre_eV": -5.43, "lower_mark_eV": -9.7, "upper_mark_eV": -1.9}, "P 3p": {"electrons_per_atom": 0.8, "centre_eV": -8.27, "lower_mark_eV": -8.4, "upper_mark_eV": -7.9}, "N 2p": {"electrons_per_atom": 3.4, "centre_eV": -4.3, "lower_mark_eV": -8.4, "upper_mark_eV": -0.9}, "H 1s": {"electrons_per_atom": 0.7, "centre_eV": -6.14, "lower_mark_eV": -9.7, "upper_mark_eV": -3.1}, "F 2p": {"electrons_per_atom": 5.6, "centre_eV": -5.15, "lower_mark_eV": -8.5, "upper_mark_eV": -3.2}}, "shares_within_0.3_eV_of_the_valence_band_top_percent": {"Ag 4d": 50, "N 2p": 20, "C 2p": 7, "H 1s": 2, "the rest": 20}, "shares_within_0.3_eV_of_the_conduction_band_bottom_percent": {"C 2p": 82, "N 2p": 15, "the rest": 3}, "shares_of_the_highest_filled_state_percent": {"Ag 4d": 49, "N 2p": 20, "C 2p": 11, "H 1s": 2, "the rest": 17}, "shares_of_the_lowest_empty_state_percent": {"C 2p": 83, "N 2p": 14, "the rest": 2}}, "ground_state": {"method": "r²SCAN+rVV10", "program": "our DFT code", "energy_above_hull_meV_per_atom": 258, "magnetic_order": "none"}, "run_times": {"this_property": ["Our DFT code, r²SCAN+rVV10 single point with density of states (80 atoms, 36 k-points, 288-point k-mesh for the density of states): 8.0 min on 16 vCPUs (AMD EPYC)."]}}